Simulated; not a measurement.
{"formula": "Ba3Sr2", "space_group": "R-3m", "property": "magnetic moments under pressure", "method": {"name": "r²SCAN, from cells of slightly less and more volume with the shape and atoms relaxed, at 0 K", "program": "dft", "known_error": "In our tests of r²SCAN on three strongly magnetic metals, the net moment's fall with pressure was within 12% of the measured one in two of them, but three times too small in YFe₂, and in 29 crystals whose d ln m/d ln V was 1 or more, another meta-GGA found no magnetic order in half, and typically differed by a factor of two in the rest."}, "caution": "The crystal's structure or ground state is in some doubt; see the notes after the results.", "values": {"log_moment_slope_with_log_volume": 0.37, "hydrostatic_bulk_modulus_GPa": 9.2}, "structure": {"cell": {"a": 4.507, "c": 54.888}, "sites": [["Ba", "3a", 0, 0, 0], ["Ba", "6c", 0, 0, 0.202], ["Sr", "6c", 0, 0, 0.3992]], "relaxed_in": "r²SCAN", "starting_structure": "a calculated one from the Alexandria database"}, "ground_state": {"method": "r²SCAN", "program": "dft", "energy_above_hull_meV_per_atom": 13, "magnetic_order": "antiferromagnetic"}, "notes_on_the_results": {"notes": ["With 2% less and more volume (steps of 0.02 in ln V), and the shape and atoms relaxed, in the same magnetic order, the pressure changes by +0.19 and −0.18 GPa, which is a bulk modulus of 9.2 GPa. Each 1% of volume changes a by 0.36% and c by 0.29%.", "The integral of the spin density's size, which is 0.62 μB per atom, changes by −0.79% when squeezed and by +0.70% when stretched, so d ln m/d ln V is 0.37.", "The remaining notes are on the crystal's structure and ground state.", "DFT often gives a metal weak moments that the real one lacks, so this one's may not be real."]}, "run_times": {"this_property": ["r²SCAN relaxation in a fixed cell, 5 runs (10 atoms, 169 k-points, spin-polarised): from 24 s (1 step) to 39 s (2 steps) on 16 vCPUs (AMD EPYC), summing to 2.8 min."]}}